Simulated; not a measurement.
{"formula": "KLiU2S5", "space_group": "I4/mcm", "property": "altermagnetism and spin splitting", "method": {"name": "r²SCAN", "program": "dft", "known_error": "Its classing of a given order agreed with a second analysis for all 137 antiferromagnets in our tests, so it is as sure as the calculated order and structure."}, "notes": ["These values belong to the calculated collinear order, which may well not be the real one, and another order would have others.", "The values leave out spin–orbit coupling.", "The remaining notes are on the crystal's structure and ground state.", "A partly filled 5f shell has several states in r²SCAN, and a calculation can end in one that is up to 0.1 eV per atom above the lowest, with another gap and another ranking of the magnetic orders.", "The moments on uranium are the spins alone, without the orbital moment, which opposes the spin and is usually as large or larger. The real moments on uranium, and their order, may be quite different, or they may vanish.", "r²SCAN puts the filled 5f levels of uranium too high and the empty ones too low, so the real gap may be much wider than r²SCAN's.", "With spin–orbit coupling a gap in r²SCAN is usually too narrow, so it needn't be nearer the real one than the gap without.", "r²SCAN can choose the wrong magnetic order, or give one to a crystal that really has none."], "caution": "The crystal's structure or ground state is in some doubt; see the notes after the results.", "values": {"is_altermagnet": false, "largest_spin_moment_within_a_sphere_μB": 1.86, "best_other_order_less_best_altermagnet_meV_per_magnetic_atom": -7.3}, "structure": {"cell": {"a": 7.666, "c": 13.924}, "sites": [["K", "4a", 0, 0, 0.25], ["Li", "4b", 0, 0.5, 0.25], ["U", "8h", 0.1638, 0.6638, 0], ["S", "4c", 0, 0, 0], ["S", "16l", 0.1444, 0.6444, 0.3775]], "relaxed_in": "r²SCAN", "starting_structure": "a calculated one from the Alexandria database"}, "ground_state": {"method": "r²SCAN", "program": "dft", "energy_above_hull_meV_per_atom": 6, "magnetic_order": "antiferromagnetic"}, "notes_on_the_results": {"notes": ["In the calculated order, spins are opposed in all of the U–U pairs at 3.55 Å and in half at 4.05 Å. The real crystal's pattern can be another.", "It isn't an altermagnet, since a translation takes one spin's atoms to the other's, which makes the two spins' bands the same at every k-point. Of the orders that were searched, the best altermagnet lies 7.3 meV per U higher. That compares the best order of each sort on the structure and k-points of the search's rougher runs, and so leaves out what each gains by relaxing.", "The remaining notes are on the crystal's structure and ground state.", "The ground state's band edges weren't searched for again with spin–orbit coupling, so its gap with that may be too wide."]}}